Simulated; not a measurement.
{"formula": "CsTiP2O7", "space_group": "P2_1/c", "property": "magnetic ordering temperature, exchange couplings and magnons", "method": {"name": "r²SCAN+U (U = 1.4 eV on Ti) fit to collinear orders' energies, with a classical Monte Carlo", "program": "The DFT code and UppASD 6.0.2", "known_error": "On oxides and fluorides with a U it was mostly too low, and came within a quarter of the measured ordering temperature for 7 of 9 in our first test but only 1 of 11 in a second, where it gave 0.1 to 2 times the measured one, and it was far too high for a ferromagnetic iodide."}, "notes": ["These values belong to the calculated collinear order, which may well not be the real one, and another order would have others.", "The couplings are from the energies of collinear orders, with the relaxed crystal held. 14 runs were made, in cells of up to 88 atoms. The k-meshes have 12 to 16 points.", "The model leaves out anisotropy, which can hold a collinear order against a small gain.", "The Curie–Weiss temperature is much rougher than an ordering temperature, and can have the wrong sign where couplings compete.", "A coupling's neighbours are the number of such pairs that an atom of its first site has, on average.", "With the same couplings, quantum spins S would have mean-field and Curie–Weiss temperatures (S + 1)/S times as large as these classical ones.", "With a U the couplings and magnons may still be too strong. Classical spins order too low, which can hide that in the temperature.", "The remaining notes are on the crystal's structure and ground state.", "r²SCAN+U can choose the wrong magnetic order, or give one to a crystal that really has none.", "A U can give moments to a compound with one d electron that really has none, as it does the metal SrVO₃, and VO₂, whose ions really pair."], "caution": "Some of these results are doubtful; see the notes after them.", "values": {"curie_temperature_K": null, "mean_field_temperature_K": null, "curie_weiss_temperature_K": 1.0, "model_keeps_the_order": false, "magnon_bandwidth_meV": null, "mean_spins_with_what_they_induce_μB": {"Ti": 1.0}, "chief_couplings": [{"pair": "Ti–Ti", "distance_Å": 5.18, "neighbours": 2, "J_meV": 0.02}, {"pair": "Ti–Ti", "distance_Å": 5.37, "neighbours": 1, "J_meV": 0.07}, {"pair": "Ti–Ti", "distance_Å": 5.37, "neighbours": 1, "J_meV": 0.06}, {"pair": "Ti–Ti", "distance_Å": 6.33, "neighbours": 2, "J_meV": 0.16}, {"pair": "Ti–Ti", "distance_Å": 6.58, "neighbours": 2, "J_meV": -0.12}, {"pair": "Ti–Ti", "distance_Å": 6.96, "neighbours": 1, "J_meV": 0.02}]}, "structure": {"cell": {"a": 7.774, "b": 10.297, "c": 8.375, "beta": 104.73}, "sites": [["Cs", "4e", 0.1976, 0.1982, 0.0455], ["Ti", "4e", 0.2393, 0.6016, 0.2586], ["P", "4e", 0.1316, 0.5955, 0.8311], ["P", "4e", 0.4267, 0.6293, 0.6822], ["O", "4e", 0.0057, 0.0016, 0.7654], ["O", "4e", 0.0912, 0.7337, 0.7685], ["O", "4e", 0.1573, 0.5852, 0.0157], ["O", "4e", 0.3194, 0.5539, 0.797], ["O", "4e", 0.3215, 0.6036, 0.5054], ["O", "4e", 0.3896, 0.0699, 0.7747], ["O", "4e", 0.4357, 0.7276, 0.2277]], "relaxed_in": "r²SCAN+U (U = 1.4 eV on Ti)", "starting_structure": "a measured one from the Crystallography Open Database"}, "ground_state": {"method": "r²SCAN+U", "program": "dft", "energy_above_hull_meV_per_atom": 0, "magnetic_order": "ferromagnetic", "kind_of_order_is_decided_in_this_method": false}, "notes_on_the_results": {"notes": ["They are fitted to E = −Σ J e·e over pairs of unit vectors, so a positive J favours parallel spins. There are 7 couplings, out to 7.0 Å, which take in those of longer bonds. Of the couplings, 1 is too small to tell from none, and taken as none. The fit misses the energies by 0.00 meV per spin, where those energies span 0.60 meV per spin. One of the orders lies 0.16 meV per spin below the calculated order.", "All of one atom's couplings add up to: Ti +0.27 meV.", "Cooled in UppASD, the model ends in another collinear order, 0.16 meV per spin below this order. That gain is 53.7% of the cooled state's energy. In that state the Ti–Ti pairs at 5.37 Å that are parallel in this order have a mean cosine of 0.00, and the Ti–Ti pairs at 6.58 Å that are parallel in this order have a mean cosine of −1.00.", "In a classical Monte Carlo (UppASD) the cooled state orders at 1.2 K, against 2.2 K in mean field. Since that state isn't the collinear order that was calculated, neither of its temperatures is given as a value. In one direction its order has next to no stiffness, since its layers or chains are hardly coupled or since couplings cancel, and a lone layer or chain of such spins never quite orders. So the Monte Carlo's figure is only an estimate: the temperature at which the order spreads across the finite sample that was simulated, or across one of its layers. Whether and where the real crystal orders would depend on its anisotropy and on quantum fluctuations, which are left out.", "The remaining notes are on the crystal's structure and ground state.", "The magnetic order is undecided, since the lowest states are too close to rank with confidence.", "The gap depends on the order: in r²SCAN+U and on the same k-points, another state, with opposed spins and no net moment, has a gap that is 0.09 eV wider."]}, "run_times": {"this_property": ["r²SCAN+U single point, 14 runs (spin-polarised): from 17 s (44 atoms, 16 k-points) to 35 s (88 atoms, 12 k-points) on 16 vCPUs (AMD EPYC), summing to 6.3 min.", "UppASD, classical Heisenberg Monte Carlo temperature scan with the model's ground state (4 spins and 18 couplings per cell, supercells of some thousands of spins): 26 s on 16 vCPUs (Intel Xeon).", "Together these used 1.8 vCPU-hours."]}}